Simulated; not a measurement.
{"formula": "Na2NiMn2O6", "space_group": "C2/m", "property": "orbital make-up of the electronic states", "method": {"name": "r²SCAN+U (U = 2.4 eV on Ni and 1.7 eV on Mn), with Löwdin's projections of the states", "program": "our DFT code", "known_error": "In our tests on eleven compounds of Cr to Ni, VASP's U, which acts on other orbitals than our DFT code's, gave the d states 1 to 9 points more of the valence edge, in one made the lowest empty state another band's, and moved the d states' centre up by up to 0.4 eV and the anion's p down by up to 0.6 in the five where those were compared, while another choice of orbitals often changes a share by 10 to 60% of itself."}, "notes": ["Our DFT code projects the states on free atoms' orbitals, made orthogonal by Löwdin's method, and our own script averages over energy, so counts and shares are approximate.", "A shell's centre is the mean energy of the middle 80% of its filled states, over all its element's atoms, and its marks are the means around their 10% and 90% points. Its count includes its share of the bonds, so a formally empty shell has one too.", "What a shell has below the lowest energy that is counted, as in the 2s bands of N, O and F, is left out, so its count can be short.", "Energies are from the valence-band top, and states are counted down to −12 eV. A shell may have gaps between its marks, so its centre is a mean and needn't be a level. Weight in a distant band can pull a mark far out, and the centre too.", "The U lowers the filled states of the shell that it acts on and raises the empty ones, so these figures depend on its size.", "The shares of the highest filled and the lowest empty state are means over any states that are degenerate with them. Those within 0.3 eV can differ, since a flatter band nearby can outweigh that state.", "The rest of the states lies in shells that aren't named, such as most elements' outer s, or in no orbital, as between the atoms. Most metals' empty p shells aren't projected on, so their neighbours' counts and shares take in part of that weight.", "The remaining notes are on the crystal's structure and ground state.", "In our tests on oxides, the gap in r²SCAN with a U missed measured ones by 0.5 eV on average, and was about as often too wide as too narrow.", "r²SCAN+U can choose the wrong magnetic order, or give one to a crystal that really has none."], "caution": "The crystal's structure or ground state is in some doubt; see the notes after the results.", "values": {"filled_shells": {"Ni 3d": {"electrons_per_atom": 8.2, "centre_eV": -2.45, "lower_mark_eV": -5.2, "upper_mark_eV": -0.6}, "Mn 3d": {"electrons_per_atom": 4.8, "centre_eV": -4.12, "lower_mark_eV": -6.1, "upper_mark_eV": -1.6}, "O 2p": {"electrons_per_atom": 5.0, "centre_eV": -3.06, "lower_mark_eV": -5.4, "upper_mark_eV": -0.9}}, "shares_within_0.3_eV_of_the_valence_band_top_percent": {"O 2p": 66, "Ni 3d": 27, "Mn 3d": 5, "the rest": 2}, "shares_within_0.3_eV_of_the_conduction_band_bottom_percent": {"Mn 3d": 52, "O 2p": 38, "Ni 3d": 1, "the rest": 9}, "shares_of_the_highest_filled_state_percent": {"O 2p": 67, "Ni 3d": 27, "Mn 3d": 5, "the rest": 1}, "shares_of_the_lowest_empty_state_percent": {"Mn 3d": 53, "O 2p": 34, "Ni 3d": 1, "the rest": 12}, "other_spins_edge_below_the_valence_band_top_eV": 0.54, "other_spins_edge_above_the_conduction_band_bottom_eV": 0.89, "top_and_bottom_have_opposite_spins": true}, "structure": {"cell": {"a": 5.001, "b": 8.756, "c": 5.623, "beta": 106.14}, "sites": [["Na", "4g", 0, 0.1607, 0], ["Ni", "2c", 0, 0, 0.5], ["Mn", "4h", 0, 0.3347, 0.5], ["O", "4i", 0.2914, 0, 0.3111], ["O", "8j", 0.2342, 0.1798, 0.689]], "relaxed_in": "r²SCAN+U (U = 2.4 eV on Ni and 1.7 eV on Mn)", "starting_structure": "a guess, made by putting other elements into another crystal's structure, and relaxing or resizing it with learned potentials"}, "ground_state": {"method": "r²SCAN+U", "program": "our DFT code", "energy_above_hull_meV_per_atom": 0, "magnetic_order": "ferrimagnetic", "kind_of_order_is_decided_in_this_method": false}, "notes_on_the_results": {"notes": ["The remaining notes are on the crystal's structure and ground state.", "The magnetic order is undecided, since the lowest states are too close to rank with confidence.", "The gap depends on the order: in r²SCAN+U and on the same k-points, another state, with opposed spins and no net moment, has a gap that is 0.09 eV wider."]}, "run_times": {"this_property": ["Our DFT code, r²SCAN+U single point with density of states (11 atoms, 180 k-points, 1,690-point k-mesh for the density of states, spin-polarised): 29 s on 16 vCPUs (AMD EPYC)."]}}